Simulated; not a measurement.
{"formula": "LiHI", "space_group": "C2/m", "property": "relaxed structure and formation energy", "method": {"name": "r²SCAN+rVV10", "program": "our DFT code", "known_error": "On layered crystals in our tests, it missed measured formation enthalpies by 0.08 eV per atom and volumes by 1.9% on average. Its competing phases and elements may have used any of our builds. Put on one zero, their energies agreed within 0.13 meV per atom in nine of ten, but about one magnetic run in fifty ended in another state."}, "notes": ["The values with spin–orbit coupling rest on a further run, with no atom moved. All the others leave it out. In our tests on six compounds, our DFT code and VASP differed by 0.01 eV per atom on average in the coupling's effect on the formation energy.", "The hull is built from a list of measured and predicted phases of these elements, in the same method. Most of those were relaxed by a learned potential and then loosely by DFT, which in a few left the potential's cell as it was.", "The formation energy leaves out zero-point energy, which matters with so much hydrogen.", "The formation energy is relative to bcc Li, H₂ molecules and solid I₂.", "Our list of phases has no other structure of this formula, so none was compared.", "The gap in r²SCAN+rVV10 is typically 20 to 30% too narrow, by our tests.", "With spin–orbit coupling a gap in r²SCAN+rVV10 is usually too narrow, so it needn't be nearer the real one than the gap without."], "structure": {"cell": {"a": 7.978, "b": 4.623, "c": 8.465, "beta": 90.56}, "sites": [["Li", "4i", 0.1664, 0, 0.373], ["H", "4i", 0.4593, 0, 0.9782], ["I", "4i", 0.1685, 0, 0.7061]], "relaxed_in": "r²SCAN+rVV10", "before_relaxation": {"source": "a calculated one from the Alexandria database", "space_group": "C2/m", "cell": {"a": 8.002, "b": 4.653, "c": 9.135, "beta": 91.96}, "sites": [["Li", "4i", 0.1642, 0, 0.3828], ["H", "4i", 0.4612, 0, 0.9756], ["I", "4i", 0.1735, 0, 0.6918]]}}, "values": {"formation_energy_eV_per_atom": -0.883, "energy_above_hull_meV_per_atom": 29, "cohesive_energy_eV_per_atom": 2.69, "band_gap_eV": 5.18, "gap_is_direct": false, "least_direct_gap_eV": 5.54, "density_g_per_cm3": 2.87, "volume_Å3_per_atom": 26.02, "magnetic_order": "none", "formation_energy_with_spin_orbit_eV_per_atom": -0.872, "band_gap_with_spin_orbit_eV": 4.9, "least_direct_gap_with_spin_orbit_eV": 5.27, "dimensions_of_bonding": 2, "is_polar": false, "nearest_neighbours_Å": {"H–H": 0.74, "Li–I": 2.75}, "neighbours": {"Li": "4 I (3 at 2.75 and 1 at 2.82 Å) [LiI₄ tetrahedron, angles 104 to 115°]", "H": "1 H at 0.74 Å", "I": "4 Li (3 at 2.75 and 1 at 2.82 Å)"}, "shortest_distances_of_other_pairs_Å": {"Li–Li": 3.42}, "lowest_mixture_of_other_formulas": [{"formula": "LiI", "space_group": "Fm-3m", "share_of_atoms": 0.667, "formation_energy_eV_per_atom": -1.365, "structure_is_from": "the Materials Project"}, {"formula": "H2", "space_group": "I4/mmm", "share_of_atoms": 0.333, "formation_energy_eV_per_atom": -0.004, "structure_is_from": "the Materials Project"}], "energy_above_that_mixture_meV_per_atom": 29}, "notes_on_the_results": {"notes": ["DFT reaches this structure both by itself and after a learned potential has taken the relaxation's first steps. No distortion of lower symmetry was looked for, except any that an order of spins or orbitals brings, so the crystal may be unstable against one.", "Through its 4 I, Li shares edges with 3 Li, and corners with 6 Li (Li–I–Li 114 to 115°).", "The strongest bonds, judged by their lengths, form layers and separate H₂ groups, and the shortest contact between those is H–I at 3.25 Å.", "No moments survive from a start with parallel spins.", "The band gap is indirect, from a point near k = (0, 0.1, 0.5) to the zone-boundary point k = (1, 0, −0.5). The least direct gap lies at the zone-boundary point k = (1, 0, −0.5). Here k is in the reciprocal axes of the conventional cell."]}, "run_times": {"relaxation_and_ground_state": ["The learned potential PET-MAD, first guess at the structure, which DFT may not use (6 atoms): 16 s on 4 vCPUs (AMD EPYC).", "Our DFT code, r²SCAN+rVV10 single point, 3 runs (6 atoms): from 8 s (50 k-points, spin-polarised) to 11 s (64 k-points, spin-polarised) on 4 vCPUs (Intel Xeon), summing to 29 s.", "Our DFT code, r²SCAN+rVV10 relaxation, 3 runs (6 atoms): from 8 s (42 k-points, 2 steps) to 24 s (64 k-points, 12 steps) on 4 vCPUs (Intel Xeon), summing to 43 s.", "Our DFT code, r²SCAN+rVV10 relaxation (6 atoms, 256 k-points, 2 steps): 8 s on 16 vCPUs (Intel Xeon).", "Our DFT code, r²SCAN+rVV10 single point with band energies, 2 runs (6 atoms, 60 k-points): 12 s (bands at 14 k-points) and 14 s (bands at 114 k-points) on 4 vCPUs (Intel Xeon).", "Our DFT code, r²SCAN+rVV10+SOC single point with band energies, 2 runs (6 atoms, 50 k-points): 4 s (bands at 12 k-points) and 7 s (with a search for the band edges over many further k-points) on 16 vCPUs (Intel Xeon).", "Together these used 13 vCPU-minutes."]}}